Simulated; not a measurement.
{"reaction": "MoCl(OiPr)4 → MoCl(OiPr)3 + OiPr", "what": "Loss of OiPr from chlorotetraisopropoxomolybdenum as a radical, in the gas", "ligands": {"OiPr": "isopropoxo"}, "about": "Each species is calculated as one uncharged molecule in vacuum, in its lowest form found, whatever its form in a real solid, liquid or vapour. Molecules are chosen to fill series, and some have never been made.", "series": ["Loss of X from MoClX4 as a radical, in the gas", "Loss of OiPr from Mo(OiPr)ₙCl₅₋ₙ as a radical, in the gas"], "method": {"program": "The DFT code, in Gaussian basis sets, with all electrons and scalar relativity (X2C).", "structures": "Shapes, conformers and spins were searched with the learned potential OrbMol-v2. The lowest few of each spin were then relaxed in PBE0-D3(BJ), which also gave the harmonic vibrations. That used x2c-TZVPPall on C and H, and the energies' basis on other atoms.", "energies": "Single points on those structures, each with a search for lower electronic states, in x2c-TZVPPall (quadruple zeta from K on) with added diffuse functions, and with no counterpoise correction. Open shells are unrestricted, and so is a singlet where that lowers it. Each species has the spin that is lowest in ωB97M-V, which is the main method. ωB97M(2) is a double hybrid. Its second-order term can fail badly for a partly filled d shell, above all in the first row.", "thermal_terms": "An ideal gas at 1 bar, of rigid rotors with PBE0-D3(BJ)'s unscaled harmonic vibrations. The entropy of modes under about 100 cm⁻¹ is damped by Grimme's formula. Only one conformer counts, so entropies and free energies of floppy molecules are rough. All the methods share these terms, and the spin–orbit shift.", "charges_and_bond_orders": "Intrinsic charges and spin populations come from the DFT code's own form of intrinsic atomic orbitals, and bond orders are Wiberg–Mayer indices in similar orbitals.", "spin_orbit_coupling": "Its shift is that of self-consistent two-component PBE0, in a triple-zeta basis with spin–orbit core potentials on heavy atoms. A light degenerate radical has its first-order lowering instead, and a free F, Cl or Br atom has its hydride's shift plus that lowering (an atom's from the DFT code's built-in PBE atom)."}, "check_against_measurements": "This reaction counts as unchecked, as the check had too few cases like it. On 30 measured transition metals' bond enthalpies (nearly all to F, Cl or methyl, and none of them to Zr or Hf), ωB97M-V is off by a mean of 18 kJ/mol (4.8%), and passes the marks that were set beforehand.", "check_of_the_search": "Of 139 random reactions that were searched again, with 2.5 times the effort and other random starts, 0 of 263 species and 2 of 32 saddles came out over 4 kJ/mol lower. The largest fall in a barrier was 41 kJ/mol (13%). The reaction enthalpies moved by a mean of 0.1 kJ/mol (0.04%). That leaves out 1 whose repeat hadn't ended.", "products_less_reactants": {"enthalpy_at_298_K_kJ_per_mol": {"ωB97M-V": 270.1, "PBE0-D3(BJ)": 269.3, "r²SCAN-D4": 290.5, "ωB97M(2)": 299.1}, "agreement": "The 4 values agree on its sign. They span 30 kJ/mol, or 11% of ωB97M-V's.", "its_parts_kJ_per_mol": {"ωB97M-V electronic energy": 280.7, "spin–orbit shift": -0.1, "PBE0-D3(BJ) zero-point energy": -11.8, "heating to 298 K": 1.3}, "PBE0-D3(BJ)_entropy_at_298_K_J_per_mol_K": 199, "ωB97M-V_Gibbs_energy_at_1_bar_kJ_per_mol": {"298 K": 211, "500 K": 169, "700 K": 128}, "D3(BJ)_dispersion's_part_of_PBE0's_value_kJ_per_mol": 26.0}, "the_broken_bond_in_PBE0-D3(BJ)": {"ligand": "OiPr", "distances_Å": {"Mo–O": 1.896}, "bond_order": 0.88, "relaxed_force_constant_N_per_m": 335, "ligand's_intrinsic_charge_e": -0.33, "ligand's_Bader_charge_e": -0.49, "electronic_energy_to_part_the_unrelaxed_fragments_kJ_per_mol": 354, "their_relaxation_afterwards_kJ_per_mol": {"the rest": -68, "the ligand": -6}}, "ceilings_on_the_rate": {"method": "A rough ceiling, as no path was searched: the equilibrium constant, times the rate at which the two products would rejoin if every collision of hard spheres 5 Å across did so, and at most kT/h. A barrier to rejoining, a change of spin or the need to line up makes the real rate lower, perhaps by powers of ten. It's the forward rate alone, in the high-pressure limit, so a small molecule at a reactor's pressure can be far slower, and a surface far faster. The rates aren't checked against measurements, and an error of 10 kJ/mol changes one 8-fold at 300 °C. The methods share their entropies, whose error can be tenfold too, and isn't in the spread.", "200 °C": {"log10_of_the_rate_per_s": {"ωB97M-V": -9.5, "PBE0-D3(BJ)": -9.4, "r²SCAN-D4": -11.8, "ωB97M(2)": -12.7}, "spread_across_methods_in_powers_of_ten": 3.3, "in_ωB97M-V": {"set_by": "the products' parting", "ΔH_kJ_per_mol": 268, "log10_of_the_prefactor_of_exp(−ΔH/RT)_per_s": 20.1}}, "300 °C": {"log10_of_the_rate_per_s": {"ωB97M-V": -4.3, "PBE0-D3(BJ)": -4.2, "r²SCAN-D4": -6.2, "ωB97M(2)": -7.0}, "spread_across_methods_in_powers_of_ten": 2.7, "in_ωB97M-V": {"set_by": "the products' parting", "ΔH_kJ_per_mol": 267, "log10_of_the_prefactor_of_exp(−ΔH/RT)_per_s": 20.0}}, "400 °C": {"log10_of_the_rate_per_s": {"ωB97M-V": -0.7, "PBE0-D3(BJ)": -0.6, "r²SCAN-D4": -2.3, "ωB97M(2)": -2.9}, "spread_across_methods_in_powers_of_ten": 2.3, "in_ωB97M-V": {"set_by": "the products' parting", "ΔH_kJ_per_mol": 266, "log10_of_the_prefactor_of_exp(−ΔH/RT)_per_s": 20.0}}}, "species": [{"species": "MoCl(OiPr)4", "name": "chlorotetraisopropoxomolybdenum", "formula": "C12H28ClMoO4", "spin": "doublet", "⟨S²⟩_in_ωB97M-V": 0.754, "starts_relaxed": {"by the learned potential": 48, "by DFT, until clearly higher": 2}, "in_PBE0-D3(BJ)": {"bonds_to_the_centre": [{"ligand": "Cl", "count": 1, "distances_Å": {"Mo–Cl": 2.397}, "bond_order": 0.62, "relaxed_force_constant_N_per_m": 144, "ligand's_intrinsic_charge_e": -0.52}, {"ligand": "OiPr", "count": 1, "distances_Å": {"Mo–O": 1.829}, "bond_order": 1.01, "relaxed_force_constant_N_per_m": 398, "ligand's_intrinsic_charge_e": -0.25}, {"ligand": "OiPr", "count": 2, "distances_Å": {"Mo–O": 1.858}, "bond_order": 0.95, "relaxed_force_constant_N_per_m": 353, "ligand's_intrinsic_charge_e": -0.3}, {"ligand": "OiPr", "count": 1, "distances_Å": {"Mo–O": 1.896}, "bond_order": 0.88, "relaxed_force_constant_N_per_m": 335, "ligand's_intrinsic_charge_e": -0.33}], "angles_degrees": {"Cl–Mo–O": [88, 89, 90, 177], "O–Mo–O": [89, 90, 95, 114, 120, 127]}, "centre's_charge_e": {"intrinsic": 1.67, "Bader": 2.53}, "centre's_intrinsic_spin_population": 0.89, "dipole_moment_D": 3.02, "highest_filled_level_eV": -5.83, "orbital_gap_eV": 3.19, "zero_point_energy_kJ_per_mol": 1035.8, "entropy_at_298_K_J_per_mol_K": 718, "strongest_harmonic_infrared_bands_[cm⁻¹,km/mol]": [[877, 163], [987, 291], [996, 176], [1006, 453], [1130, 295]], "atoms_Å": "Mo 0.000 0.000 0.000; Cl -0.538 -2.335 -0.064; C -2.472 0.054 3.382; C -2.277 -0.487 1.984; C -3.478 -0.275 1.089; O -1.141 0.156 1.420; H -1.573 -0.096 3.980; H -3.302 -0.460 3.869; H -2.696 1.122 3.352; H -2.036 -1.556 2.018; H -3.288 -0.684 0.095; H -3.707 0.789 1.002; H -4.350 -0.782 1.504; C -1.694 0.026 -3.810; C -0.835 -0.756 -2.840; C 0.406 -1.335 -3.480; O -0.446 0.135 -1.799; H -1.121 0.842 -4.255; H -2.562 0.449 -3.303; H -2.046 -0.626 -4.611; H -1.419 -1.564 -2.391; H 1.025 -0.538 -3.899; H 0.990 -1.886 -2.742; H 0.133 -2.021 -4.284; C 3.355 0.434 -1.268; C 2.949 0.332 0.186; C 4.011 -0.315 1.048; O 1.771 -0.466 0.293; H 2.564 0.904 -1.855; H 3.548 -0.559 -1.679; H 4.261 1.034 -1.369; H 2.714 1.332 0.565; H 3.672 -0.392 2.081; H 4.928 0.278 1.027; H 4.237 -1.319 0.684; C 0.921 4.038 -0.794; C -0.059 2.884 -0.799; C -1.419 3.279 -0.254; O 0.489 1.832 -0.034; H 1.891 3.717 -1.177; H 1.059 4.414 0.222; H 0.558 4.856 -1.420; H -0.186 2.514 -1.826; H -1.334 3.592 0.788; H -1.836 4.104 -0.834; H -2.117 2.441 -0.305"}}, {"species": "MoCl(OiPr)3", "name": "chlorotriisopropoxomolybdenum", "formula": "C9H21ClMoO3", "spin": "triplet", "⟨S²⟩_in_ωB97M-V": 2.008, "spins_tried": ["singlet", "triplet"], "electronic_energies_of_other_low_spins_over_this_one_kJ_per_mol": {"broken-symmetry singlet (a mixture of spins, with ⟨S²⟩ = 1.00 in ωB97M-V)": {"ωB97M-V": 35.4, "PBE0-D3(BJ)": 35.2, "r²SCAN-D4": 39.0, "ωB97M(2)": 35.7}}, "starts_relaxed": {"by the learned potential": 122, "by DFT, until clearly higher": 5}, "in_PBE0-D3(BJ)": {"bonds_to_the_centre": [{"ligand": "Cl", "count": 1, "distances_Å": {"Mo–Cl": 2.309}, "bond_order": 0.82, "relaxed_force_constant_N_per_m": 212, "ligand's_intrinsic_charge_e": -0.43}, {"ligand": "OiPr", "count": 3, "distances_Å": {"Mo–O": 1.865}, "bond_order": 0.95, "relaxed_force_constant_N_per_m": 393, "ligand's_intrinsic_charge_e": -0.34}], "angles_degrees": {"Cl–Mo–O": [100], "O–Mo–O": [117]}, "centre's_charge_e": {"intrinsic": 1.47, "Bader": 2.16}, "centre's_intrinsic_spin_population": 1.8, "dipole_moment_D": 0.38, "highest_filled_level_eV": -5.82, "orbital_gap_eV": 4.3, "zero_point_energy_kJ_per_mol": 776.0, "entropy_at_298_K_J_per_mol_K": 617, "strongest_harmonic_infrared_bands_[cm⁻¹,km/mol]": [[656, 250], [873, 221], [992, 774], [1133, 294], [3133, 176]], "atoms_Å": "Mo 0.000 0.000 0.000; Cl -0.534 2.031 -0.960; C -2.719 -0.780 -2.346; C -1.236 -0.951 -2.598; C -0.925 -2.136 -3.486; O -0.561 -1.148 -1.358; H -2.900 0.088 -1.711; H -3.123 -1.668 -1.855; H -3.252 -0.631 -3.287; H -0.843 -0.037 -3.057; H -1.304 -3.056 -3.037; H 0.152 -2.239 -3.627; H -1.392 -2.009 -4.465; C 3.103 1.110 -1.624; C 2.755 1.254 -0.159; C 3.964 1.145 0.745; O 1.838 0.230 0.218; H 3.808 1.887 -1.929; H 3.559 0.135 -1.810; H 2.207 1.204 -2.240; H 2.266 2.221 0.000; H 4.458 0.182 0.603; H 4.680 1.938 0.518; H 3.672 1.232 1.791; C -1.038 2.116 2.821; C -1.892 1.097 2.098; C -2.889 0.416 3.009; O -1.057 0.088 1.534; H -0.469 1.634 3.619; H -0.341 2.590 2.128; H -1.662 2.896 3.262; H -2.424 1.593 1.279; H -3.576 1.149 3.436; H -2.371 -0.091 3.826; H -3.471 -0.324 2.458"}}, {"species": "OiPr", "name": "isopropoxyl radical", "formula": "C3H7O", "smiles": "CC(C)[O]", "spin": "doublet", "⟨S²⟩_in_ωB97M-V": 0.754}], "run_times": ["search over shapes, conformers and spins, with the learned potential OrbMol-v2, 3 runs (11 to 46 atoms): 14 to 1,274 s each on 4 vCPUs (AMD EPYC).", "PBE0-D3(BJ) relaxations and vibrations, in the DFT code (46 atoms): 1,920 s on 32 vCPUs (AMD EPYC).", "single points in four functionals, with PBE0's charges and bond orders, in the DFT code (46 atoms): 442 s on 32 vCPUs (AMD EPYC).", "PBE0-D3(BJ) relaxations and vibrations, in the DFT code (35 atoms): 6,331 s on 16 vCPUs (AMD EPYC).", "single points in four functionals, with PBE0's charges and bond orders, in the DFT code, 2 runs (35 atoms): 470 to 938 s each on 16 vCPUs (AMD EPYC).", "PBE0-D3(BJ) relaxations and vibrations, in the DFT code (11 atoms): 35 s on 4 vCPUs (AMD EPYC).", "single points in four functionals, with PBE0's charges and bond orders, in the DFT code (11 atoms): 49 s on 4 vCPUs (AMD EPYC).", "PBE0 single points without and with spin–orbit coupling, in the DFT code, 2 runs (35 to 46 atoms): 383 to 408 s each on 16 vCPUs (AMD EPYC).", "PBE0 single points without and with spin–orbit coupling, in the DFT code (11 atoms): 33 s on 4 vCPUs (AMD EPYC).", "PBE0-D3(BJ) single points of the two unrelaxed fragments, in the DFT code (35 atoms): 34 s on 16 vCPUs (AMD EPYC)."]}